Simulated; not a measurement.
{"conductor": "Ag (fcc)", "space_group": "Fm-3m (225)", "shape": "a free-standing wire along [100]", "atoms_in_the_bare_cut's_repeat": "Ag4", "nominal_diameter_nm_at_r²SCAN's_lattice": 0.46, "series": ["The wires of Ag (fcc) along [100]"], "about": "The ballistic conductance counts the channels that are open along the current, with the atoms at rest. It's the most that this perfect periodic structure could pass, with ideal contacts, and isn't a resistivity: a real line conducts far less once it's longer than a mean free path, and roughness can scatter its surface's states most.", "method": "Plane-wave PAW DFT in VASP, in r²SCAN, PBEsol, RPBE and PBEsol+SOC, at 450 eV, with the datasets Ag, about 11 Å of vacuum and no dipole correction. The structure is r²SCAN's, and in PBEsol and RPBE it's scaled evenly to that method's own bulk volume, without being relaxed again. PBEsol+SOC adds spin–orbit coupling to PBEsol's converged potential, without further self-consistency. The self-consistent run, which gives the work function, has a Gaussian smearing of 0.06 eV, and k-points that span 60 Å or more. In its fixed potential we took the bands and their slopes at 70 k-points in r²SCAN, on a mesh that is 10 times as fine near the Fermi level. Our own script then continued each level linearly across its cell of that mesh, found the chemical potential at 300 K, and averaged the number of open channels over the electrons' energies. The bulk's values are calculated likewise, along the same direction. The nominal diameter and cross-section are those of a cylinder that holds the conductor's atoms at the bulk's mean volume for an atom. The excess energy is at 0 K, over as much of the bulk crystal as its atoms make. 1 fΩ m² is 10⁻¹⁵ Ω m², and one quantum is 77.5 µS.", "structure_found_by": "Of the round cuts of about this diameter through the crystal, we took the one that breaks the fewest bonds for its girth, by a count of bonds and not by DFT. It keeps r²SCAN's bulk lattice along its axis, in the shortest repeat. PBEsol relaxed all its atoms, both as cut and from a shaken start with no symmetry. The shaken one ended no lower, to within 4 meV, so r²SCAN then relaxed the other. Longer repeats and other packings weren't searched, so it needn't be the lowest form, and a real wire might reconstruct or break up. r²SCAN's relaxation has 0.1 eV of smearing, and k-points that span 40 Å or more. With those it also tried a start with parallel moments and one with mixed signs. No moment of 0.1 μB stayed that lowers the cell by 3 meV, so the final runs start with no spin. r²SCAN was also searched again with its final run's settings, from parallel and mixed moments, and the lowest settled state is taken if it's over 3 meV lower, in that method alone and with no further relaxation.", "tests": "Our sums gave free electrons' exact conductance within 1% in one, two and three dimensions, but they can miscount at a node or a small gap, usually upwards, unless the mesh there is very fine. Several metals' bulk conductances are within about 1% of those that a second code, our DFT code, gave by another method, and CoSi's and CuAl2's within 3%. A finer mesh moved most tested bulks' by at most about 1%. In six wires, of Cu, Ru, Mo, NiAl, CoSi and NbAs, a cutoff of 600 eV, 5 Å more vacuum or denser k-points in the self-consistent run moved r²SCAN's conductance by at most 1.3%, its excess energy by 0.2% and its work function by 0.09 eV (2%). Two other settings matter more. ", "lab_check": "The conductance hasn't been checked against measurements. The work functions missed our check, on 24 clean faces of ten elements, in films of 1.5 nm or more, against Derry, Kern and Worth's recommended values (as arXiv:1902.07811 quotes them). On average r²SCAN's were 0.28 eV (5.9%) off, PBEsol's 0.20 eV (4.2%) and RPBE's 0.41 eV (8.7%), mostly too low, where our mark was 5%. Their changes between faces were 38 to 43% off, against a mark of 35%, though about 89% had the right sign.", "results": {"r²SCAN": {"ballistic_conductance_along": {"[100]": {"in_quanta_of_2e2_over_h": 3.0, "per_area_of_the_cross_section_per_fOhm_m2": 1.38, "the_bulk's_per_fOhm_m2": 0.856, "over_the_bulk's": 1.61, "quanta_with_the_chemical_potential_shifted_by_eV": {"-0.2": 2.97, "-0.1": 3.0, "+0.1": 3.0, "+0.2": 3.04}, "conductivity_over_the_bulk's_if_all_states_had_one_lifetime": 1.07}}, "density_of_states_at_the_chemical_potential_per_eV_and_atom_of_the_conductor": 0.589, "the_bulk's_density_of_states": 0.258, "work_function_eV": 4.22, "excess_energy_eV_per_atom": 1.19, "excess_energy_per_nominal_surface_J_m2": 1.28}, "PBEsol": {"lengths_scaled_by": 0.9872, "ballistic_conductance_along": {"[100]": {"in_quanta_of_2e2_over_h": 3.0, "per_area_of_the_cross_section_per_fOhm_m2": 1.42, "the_bulk's_per_fOhm_m2": 0.87, "over_the_bulk's": 1.63, "quanta_with_the_chemical_potential_shifted_by_eV": {"-0.2": 2.97, "-0.1": 3.0, "+0.1": 3.0, "+0.2": 3.04}, "conductivity_over_the_bulk's_if_all_states_had_one_lifetime": 1.09}}, "density_of_states_at_the_chemical_potential_per_eV_and_atom_of_the_conductor": 0.6, "the_bulk's_density_of_states": 0.262, "work_function_eV": 4.37, "excess_energy_eV_per_atom": 1.247, "excess_energy_per_nominal_surface_J_m2": 1.37}, "RPBE": {"lengths_scaled_by": 1.0253, "ballistic_conductance_along": {"[100]": {"in_quanta_of_2e2_over_h": 3.0, "per_area_of_the_cross_section_per_fOhm_m2": 1.31, "the_bulk's_per_fOhm_m2": 0.822, "over_the_bulk's": 1.6, "quanta_with_the_chemical_potential_shifted_by_eV": {"-0.2": 2.95, "-0.1": 2.99, "+0.1": 3.0, "+0.2": 3.01}, "conductivity_over_the_bulk's_if_all_states_had_one_lifetime": 1.05}}, "density_of_states_at_the_chemical_potential_per_eV_and_atom_of_the_conductor": 0.656, "the_bulk's_density_of_states": 0.284, "work_function_eV": 4.1, "excess_energy_eV_per_atom": 0.785, "excess_energy_per_nominal_surface_J_m2": 0.8}, "PBEsol+SOC": {"lengths_scaled_by": 0.9872, "ballistic_conductance_along": {"[100]": {"in_quanta_of_2e2_over_h": 3.0, "per_area_of_the_cross_section_per_fOhm_m2": 1.42, "the_bulk's_per_fOhm_m2": 0.87, "over_the_bulk's": 1.63, "quanta_with_the_chemical_potential_shifted_by_eV": {"-0.2": 2.97, "-0.1": 3.0, "+0.1": 3.01, "+0.2": 3.03}, "conductivity_over_the_bulk's_if_all_states_had_one_lifetime": 1.09}}, "density_of_states_at_the_chemical_potential_per_eV_and_atom_of_the_conductor": 0.604, "the_bulk's_density_of_states": 0.263}}, "agreement_on_the_conductance_per_area": {"[100]": {"range_across_methods_as_percent_of_their_mean": 7, "it_is": "above the bulk's in every method"}}, "inside_the_wire": {"about": "In r²SCAN. The shares of the conductance along [100] weigh each state by its projections on the atoms' spheres, which favour d orbitals.", "a_bond_joins_atoms_of_the_ideal_cut_within_A": 3.48, "percent_of_the_bulk's_bonds_lost": 58, "mean_change_in_a_bond's_length_percent": -3.6, "widest_distance_across_between_nuclei_A": 2.7, "percent_of_atoms_that_lost_a_bond": 100, "percent_of_the_conductance_on_those": 100}, "structure_in_r²SCAN": {"repeat_A": [[4.105, 0.0, 0.0]], "currents'_directions": {"[100]": [1.0, 0.0, 0.0]}, "atoms_A": [["Ag", 0.0, 2.113, 6.019], ["Ag", 2.053, 3.475, 7.381], ["Ag", 2.053, 3.475, 4.657], ["Ag", 0.0, 4.837, 6.019]]}, "run_times": ["r²SCAN relaxation of a bulk crystal, in VASP (1 atoms): 16 s on 16 vCPUs (Intel Xeon).", "r²SCAN bands of a bulk crystal, in VASP (1 atoms): 154 s on 16 vCPUs (AMD EPYC).", "PBEsol relaxation of a bulk crystal, in VASP, 2 runs (1 atoms): 5 to 8 s each on 16 vCPUs (Intel Xeon).", "PBEsol bands of a bulk crystal, in VASP (1 atoms): 69 s on 16 vCPUs (AMD EPYC).", "RPBE relaxation of a bulk crystal, in VASP, 2 runs (1 atoms): 6 to 12 s each on 16 vCPUs (Intel Xeon).", "RPBE bands of a bulk crystal, in VASP (1 atoms): 113 s on 16 vCPUs (Intel Xeon).", "PBEsol bands with spin–orbit coupling of a bulk crystal, in VASP (1 atoms): 325 s on 16 vCPUs (Intel Xeon).", "PBEsol relaxation of a wire, in VASP, 2 runs (4 atoms): 18 to 98 s each on 16 vCPUs (AMD EPYC).", "r²SCAN relaxation of a wire, in VASP (4 atoms): 141 s on 16 vCPUs (AMD EPYC).", "r²SCAN single point of a wire, in VASP, 4 runs (4 atoms): 30 to 175 s each on 16 vCPUs (AMD EPYC, Intel Xeon).", "r²SCAN bands of a wire, in VASP (4 atoms): 230 s on 16 vCPUs (Intel Xeon).", "r²SCAN single point of a bulk crystal, in VASP (1 atoms): 40 s on 16 vCPUs (AMD EPYC).", "PBEsol bands of a wire, in VASP (4 atoms): 97 s on 16 vCPUs (Intel Xeon).", "PBEsol single point of a bulk crystal, in VASP (1 atoms): 21 s on 16 vCPUs (AMD EPYC).", "RPBE bands of a wire, in VASP (4 atoms): 173 s on 16 vCPUs (AMD EPYC).", "RPBE single point of a bulk crystal, in VASP (1 atoms): 35 s on 16 vCPUs (AMD EPYC).", "PBEsol bands with spin–orbit coupling of a wire, in VASP (4 atoms): 346 s on 16 vCPUs (Intel Xeon)."]}